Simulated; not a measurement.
{"formula": "SrMg9Ir2", "space_group": "I4_1/amd", "property": "orbital make-up of the electronic states", "method": {"name": "r²SCAN, with Löwdin's projections of the states", "program": "our DFT code", "known_error": "In our tests on 61 crystals, our DFT code and VASP agreed within 0.05 eV on a centre and 1 point on a share nine times in ten, but another choice of orbitals often changes a share by 10 to 60% of itself, and typically moves a centre by 0.1 eV, or by 0.3 for an early metal's d and 0.7 for a metal's p."}, "notes": ["Our DFT code projects the states on free atoms' orbitals, made orthogonal by Löwdin's method, and our own script averages over energy, so counts and shares are approximate.", "A shell's centre is the mean energy of the middle 80% of its filled states, over all its element's atoms, and its marks are the means around their 10% and 90% points. Its count includes its share of the bonds, so a formally empty shell has one too.", "Energies are from the Fermi level, and states are counted down to −12 eV. A shell may have gaps between its marks, so its centre is a mean and needn't be a level. Weight in a distant band can pull a mark far out, and the centre too.", "Densities of states are of both spins, and are converged to about 5%, except beside narrow peaks and in dips. Those at the Fermi level are averaged over about 0.1 eV, so beside a steep edge they take in its tail.", "The empty d shell of Sr is projected on for the shares, and not for the counts.", "The d shell of Sr is wide enough to take in part of the neighbours' states, so its weight at the Fermi level can be too high.", "These states are calculated without spin–orbit coupling, which would split Ir 5d."], "caution": "Some of these results are doubtful; see the notes after them.", "structure": {"origin_choice": 2, "cell": {"a": 11.613, "c": 7.647}, "sites": [["Sr", "4a", 0, 0.75, 0.125], ["Mg", "4b", 0, 0.25, 0.375], ["Mg", "32i", 0.123, 0.0522, 0.2012], ["Ir", "8d", 0, 0, 0.5]], "relaxed_in": "r²SCAN", "starting_structure": "a calculated one from the Alexandria database"}, "values": {"filled_shells": {"Ir 5d": {"electrons_per_atom": 8.8, "centre_eV": -2.23, "lower_mark_eV": -3.3, "upper_mark_eV": -1.2}}, "states_at_the_fermi_level_per_eV_per_atom": 0.41, "mean_states_per_eV_per_atom_in_ranges_from_the_fermi_level": {"−1.5 to 0 eV": 0.44, "−0.3 to 0 eV": 0.41, "0 to 0.3 eV": 0.44, "0 to 1.5 eV": 0.41}, "shares_at_the_fermi_level_percent": {"Sr 4d": 17, "Ir 5d": 16, "the rest": 67}, "states_at_the_fermi_level_per_eV_per_atom_of_its_element": {"Sr 4d": 0.84, "Ir 5d": 0.4}}, "ground_state": {"method": "r²SCAN", "program": "our DFT code", "energy_above_hull_meV_per_atom": 32, "magnetic_order": "none"}, "notes_on_the_results": {"notes": ["Within 1.5 eV of the Fermi level the density of states, per eV and atom and averaged over about 0.1 eV, is highest (0.70) at +0.35 eV. It stays above half of that from −0.78 to +0.88 eV. Within 1.5 eV of the Fermi level it is lowest (0.25) at +1.05 eV.", "The rest of the states lies in shells that aren't named, such as most elements' outer s, or in no orbital, as between the atoms. At the Fermi level it is so large that the named shells are a poor description. Most metals' empty p shells aren't projected on, so their neighbours' counts and shares take in part of that weight."]}, "run_times": {"this_property": ["Our DFT code, r²SCAN single point with density of states, 2 runs (24 atoms, 6×6×6 k-mesh, 11×11×11 k-mesh for the density of states): 55 to 91 s each on 16 vCPUs (AMD EPYC).", "Of these, the runs added for the analysis of the shells (methods run: r²SCAN) used 15 vCPU-minutes.", "Of these, the runs added for the analysis of the Fermi level (methods run: r²SCAN) used 24 vCPU-minutes.", "A calculation may also rest on runs that weren't added for it."]}}